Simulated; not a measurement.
{"formula": "Ca3Fe2Sn7", "space_group": "Cmmm", "property": "orbital make-up of the electronic states", "method": {"name": "r²SCAN, with Löwdin's projections of the states", "program": "our DFT code", "known_error": "In our tests on 61 crystals, our DFT code and VASP agreed within 0.05 eV on a centre and 1 point on a share nine times in ten, but another choice of orbitals often changes a share by 10 to 60% of itself, and typically moves a centre by 0.1 eV, or by 0.3 for an early metal's d and 0.7 for a metal's p."}, "notes": ["Our DFT code projects the states on free atoms' orbitals, made orthogonal by Löwdin's method, and our own script averages over energy, so counts and shares are approximate.", "A shell's centre is the mean energy of the middle 80% of its filled states, over all its element's atoms, and its marks are the means around their 10% and 90% points. Its count includes its share of the bonds, so a formally empty shell has one too.", "Energies are from the Fermi level, and states are counted down to −12 eV, or −17 for Sn 5s and Sn 5p. A shell may have gaps between its marks, so its centre is a mean and needn't be a level. Weight in a distant band can pull a mark far out, and the centre too.", "Densities of states are of both spins, and are converged to about 5%, except beside narrow peaks and in dips. Those at the Fermi level are averaged over about 0.1 eV, so beside a steep edge they take in its tail.", "The rest of the states lies in shells that aren't named, such as most elements' outer s, or in no orbital, as between the atoms. Most metals' empty p shells aren't projected on, so their neighbours' counts and shares take in part of that weight.", "The empty d shell of Ca is projected on for the shares, and not for the counts.", "The d shell of Ca is wide enough to take in part of the neighbours' states, so its weight at the Fermi level can be too high.", "These states are calculated without spin–orbit coupling, which would split Sn 5p.", "The remaining notes are on the crystal's structure and ground state.", "r²SCAN puts the magnetic metals Cr, Fe and Co too low in energy beside many of their compounds, so one that has been made can seem unstable, most of all where that element is among its competing phases. r²SCAN puts grey tin, the reference for Sn, about 0.1 eV per atom too far below white tin, the metal (against the real difference in Mehl et al., arXiv:2010.07168). So a metal's formation energy can be about 0.1 eV too high for each Sn atom, as our fit to measured intermetallics also finds, with a wide scatter. That changes its energy above the hull only where elemental Sn is a competing phase.", "r²SCAN can give a metal moments that are too large, or that the real one lacks, and can choose the wrong order."], "caution": "The crystal's structure or ground state is in some doubt; see the notes after the results.", "values": {"filled_shells": {"Fe 3d": {"electrons_per_atom": 6.9, "centre_eV": -2.55, "lower_mark_eV": -3.9, "upper_mark_eV": -0.6}, "Sn 5s": {"electrons_per_atom": 1.6, "centre_eV": -7.37, "lower_mark_eV": -9.7, "upper_mark_eV": -3.0}, "Sn 5p": {"electrons_per_atom": 3.0, "centre_eV": -2.75, "lower_mark_eV": -6.7, "upper_mark_eV": -0.7}}, "states_at_the_fermi_level_per_eV_per_atom": 0.53, "mean_states_per_eV_per_atom_in_ranges_from_the_fermi_level": {"−1.5 to 0 eV": 0.58, "−0.3 to 0 eV": 0.53, "0 to 0.3 eV": 0.55, "0 to 1.5 eV": 0.52}, "shares_at_the_fermi_level_percent": {"Sn 5p": 40, "Fe 3d": 36, "Ca 3d": 13, "Sn 5s": 6, "the rest": 5}, "states_at_the_fermi_level_per_eV_per_atom_of_its_element": {"Ca 3d": 0.28, "Fe 3d": 1.14, "Sn 5s": 0.052, "Sn 5p": 0.36}}, "structure": {"cell": {"a": 4.604, "b": 27.797, "c": 4.707}, "sites": [["Ca", "2a", 0, 0, 0], ["Ca", "4j", 0, 0.316, 0.5], ["Fe", "4i", 0, 0.1273, 0], ["Sn", "2c", 0.5, 0, 0.5], ["Sn", "4i", 0, 0.2184, 0], ["Sn", "4i", 0, 0.4129, 0], ["Sn", "4j", 0, 0.0881, 0.5]], "relaxed_in": "r²SCAN", "starting_structure": "a guess, made by putting other elements into a known structure and scaling its cell"}, "ground_state": {"method": "r²SCAN", "program": "our DFT code", "energy_above_hull_meV_per_atom": 149, "magnetic_order": "antiferromagnetic"}, "notes_on_the_results": {"notes": ["Within 1.5 eV of the Fermi level the density of states, per eV and atom and averaged over about 0.1 eV, is highest (0.67) at the lower end of that range. Within 1.5 eV of the Fermi level it is lowest (0.41) at +1.15 eV.", "The remaining notes are on the crystal's structure and ground state.", "In its magnetic order, a distortion strains the crystal by up to 0.2% and shifts atoms by up to 0.03 Å, which is averaged out in the structure that is given."]}, "run_times": {"this_property": ["Our DFT code, r²SCAN single point with density of states, 2 runs (24 atoms, 96 k-points, 560-point k-mesh for the density of states, spin-polarised): 3.1 to 3.6 min each on 16 vCPUs (AMD EPYC).", "Of these, the runs added for the analysis of the shells (methods run: r²SCAN) used 49 vCPU-minutes.", "Of these, the runs added for the analysis of the Fermi level (methods run: r²SCAN) used 58 vCPU-minutes.", "A calculation may also rest on runs that weren't added for it."]}}